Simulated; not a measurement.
{"formula": "Ti4CoNi3", "space_group": "Pmma", "property": "orbital make-up of the electronic states", "method": {"name": "r²SCAN, with Löwdin's projections of the states", "program": "our DFT code", "known_error": "In our tests on 61 crystals, our DFT code and VASP agreed within 0.05 eV on a centre and 1 point on a share nine times in ten, but another choice of orbitals often changes a share by 10 to 60% of itself, and typically moves a centre by 0.1 eV, or by 0.3 for an early metal's d and 0.7 for a metal's p."}, "notes": ["Our DFT code projects the states on free atoms' orbitals, made orthogonal by Löwdin's method, and our own script averages over energy, so counts and shares are approximate.", "A shell's centre is the mean energy of the middle 80% of its filled states, over all its element's atoms, and its marks are the means around their 10% and 90% points. Its count includes its share of the bonds, so a formally empty shell has one too.", "Energies are from the Fermi level, and states are counted down to −12 eV, or −17 for Ti 3d. A shell may have gaps between its marks, so its centre is a mean and needn't be a level. Weight in a distant band can pull a mark far out, and the centre too.", "Densities of states are of both spins, and are converged to about 5%, except beside narrow peaks and in dips. Those at the Fermi level are averaged over about 0.1 eV, so beside a steep edge they take in its tail.", "The rest of the states lies in shells that aren't named, such as most elements' outer s, or in no orbital, as between the atoms. Most metals' empty p shells aren't projected on, so their neighbours' counts and shares take in part of that weight.", "The remaining notes are on the crystal's structure and ground state.", "r²SCAN puts the magnetic metals Cr, Fe and Co too low in energy beside many of their compounds, so one that has been made can seem unstable, most of all where that element is among its competing phases.", "r²SCAN can give a metal moments that are too large, or that the real one lacks, and can choose the wrong order."], "values": {"filled_shells": {"Ti 3d": {"electrons_per_atom": 2.9, "centre_eV": -2.24, "lower_mark_eV": -4.2, "upper_mark_eV": -0.3}, "Co 3d": {"electrons_per_atom": 7.8, "centre_eV": -2.68, "lower_mark_eV": -4.0, "upper_mark_eV": -1.5}, "Ni 3d": {"electrons_per_atom": 8.8, "centre_eV": -2.54, "lower_mark_eV": -3.6, "upper_mark_eV": -1.2}}, "states_at_the_fermi_level_per_eV_per_atom": 0.92, "mean_states_per_eV_per_atom_in_ranges_from_the_fermi_level": {"−1.5 to 0 eV": 0.71, "−0.3 to 0 eV": 0.95, "0 to 0.3 eV": 1.12, "0 to 1.5 eV": 1.26}, "shares_at_the_fermi_level_percent": {"Ti 3d": 60, "Ni 3d": 24, "Co 3d": 4, "the rest": 13}, "states_at_the_fermi_level_per_eV_per_atom_of_its_element": {"Ti 3d": 1.1, "Co 3d": 0.28, "Ni 3d": 0.58}}, "structure": {"cell": {"a": 8.475, "b": 5.89, "c": 4.291}, "sites": [["Ti", "4g", 0, 0.2488, 0], ["Ti", "4k", 0.25, 0.2482, 0.4733], ["Co", "2c", 0, 0, 0.5], ["Ni", "2d", 0, 0.5, 0.5], ["Ni", "2e", 0.25, 0, 0.9554], ["Ni", "2f", 0.25, 0.5, 0.948]], "relaxed_in": "r²SCAN", "starting_structure": "a calculated one from the Alexandria database"}, "ground_state": {"method": "r²SCAN", "program": "our DFT code", "energy_above_hull_meV_per_atom": 59, "magnetic_order": "ferrimagnetic"}, "notes_on_the_results": {"notes": ["Within 1.5 eV of the Fermi level the density of states, per eV and atom and averaged over about 0.1 eV, is highest (1.54) at the upper end of that range. Within 1.5 eV of the Fermi level it is lowest (0.36) at −1.25 eV."]}, "run_times": {"this_property": ["Our DFT code, r²SCAN single point with density of states (16 atoms, 240 k-points, 1,320-point k-mesh for the density of states, spin-polarised): 83 s on 16 vCPUs (AMD EPYC)."]}}